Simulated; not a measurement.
{"formula": "CeMo3(BO3)4", "space_group": "R32", "property": "effective masses", "method": {"name": "r²SCAN+U without spin–orbit coupling or phonons, as the bare bands' conductivity masses, averaged over each edge's carriers at 300 K", "program": "The DFT code and BoltzTraP2 26.3.1"}, "notes": ["A carrier's mass is the harmonic mean over directions.", "The distance to the next band is the least at one k-point, among the states within 0.1 eV of the edge.", "The masses are averaged over magnetic domains.", "The moments are held in their order, which a real crystal may have lost at 300 K. Another order, even of nearly the same energy, can halve or double a heavy mass.", "Values are capped at 50 mₑ. A heavier mass is only rough, and the interpolation's noise can make it far too light.", "These masses can depend strongly on the U, and with the same U two codes differed by a quarter in one of our tests. Real carriers in such a crystal may hop as small polarons, which are left out.", "The remaining notes are on the crystal's structure and ground state.", "The gap in r²SCAN+U may be too narrow, but a U on Mo or W can also open a gap in a crystal that is really a metal.", "r²SCAN+U can choose the wrong magnetic order, or give one to a crystal that really has none."], "caution": "Some of these results are doubtful; see the notes after them.", "values": {"electron_mass_mₑ": "over 50", "electron_masses_by_direction_mₑ": {"in the ab plane": "over 50", "along c": "over 50"}, "electron_density_of_states_mass_mₑ": 29, "effective_density_of_conduction_states_at_300_K_per_cm3": 3.9e+21, "distance_to_the_next_conduction_band_of_its_spin_eV": 0.01, "hole_mass_mₑ": "over 50", "hole_masses_by_direction_mₑ": {"in the ab plane": "over 50", "along c": "over 50"}, "hole_density_of_states_mass_mₑ": 27, "effective_density_of_valence_states_at_300_K_per_cm3": 3.5e+21, "distance_to_the_next_valence_band_of_its_spin_eV": 0.78}, "structure": {"cell": {"a": 9.854, "c": 8.031}, "sites": [["Ce", "3a", 0, 0, 0], ["Mo", "9d", 0.5525, 0, 0], ["B", "3b", 0, 0, 0.5], ["B", "9e", 0.4448, 0, 0.5], ["O", "9e", 0.5853, 0, 0.5], ["O", "9e", 0.8606, 0, 0.5], ["O", "18f", 0.0229, 0.2141, 0.177]], "relaxed_in": "r²SCAN+U (U = 1 eV on Ce and 2.7 eV on Mo)", "starting_structure": "a calculated one from the Alexandria database"}, "ground_state": {"method": "r²SCAN+U", "program": "dft", "energy_above_hull_meV_per_atom": 27, "magnetic_order": "antiferromagnetic"}, "notes_on_the_results": {"notes": ["Electrons: 200 mₑ in the ab plane and 340 along c, with a harmonic mean of 230. Their density-of-states mass, with all bands and valleys, is 28.9 mₑ. At the edge's own wavevector, the next band of its spin lies 0.04 eV higher. Among the states within 0.1 eV of the edge, that vertical distance falls to about 0.01 eV.", "Holes: 1900 mₑ in the ab plane and 3400 along c, with a harmonic mean of 2200. Their density-of-states mass, with all bands and valleys, is 27.1 mₑ. At the edge's own wavevector, the next band of its spin lies 0.93 eV lower. Among the states within 0.1 eV of the edge, that vertical distance falls to about 0.78 eV.", "HSE06 puts a band edge in another valley, so the masses may differ from these.", "The gap of these bands, 2.08 eV, is well under HSE06's, 3.94, but HSE06 can overstate the gaps of such compounds, so either may be the nearer.", "The conduction band may be cerium's 4f, which r²SCAN misplaces.", "The magnetic cell is twice as large as the crystal's primitive cell. That folds the bands, so the next band can be the same one, brought from another wavevector.", "The remaining notes are on the crystal's structure and ground state.", "A U works against bonds between atoms of Mo or W, and favours moments in their place. In this crystal, atoms of Mo or W have moments, and their polyhedra share edges or faces. Not all such neighbours really bond. But if these do, their moments, their couplings and the gap may be false, and a form with shorter bonds may be more stable. An oxide may also seem much more stable than it is: of 36 with such moments, the U lowered the energy above the hull in 28, and by over 100 meV per atom in 11."], "on_the_method": {"known_error": "We have no test on magnets or on bands as narrow as its electrons' and holes', whose masses depend strongly on the functional and the U, and whose real carriers often hop as small polarons."}}, "run_times": {"this_property": ["r²SCAN+U single point with band energies, 4 runs (40 atoms, 96 k-points, spin-polarised): from 2.8 min (bands at 44 k-points) to 22 min (bands at 320 k-points) on 16 vCPUs (Intel Xeon), summing to 45 min.", "BoltzTraP2, band interpolation and Boltzmann transport (40 atoms, 8 bands, 44 irreducible k-points): 5 s on 4 vCPUs (AMD EPYC).", "Together these used 12 vCPU-hours."]}}